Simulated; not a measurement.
{"formula": "La2Bi", "space_group": "I4/mmm", "property": "electric field gradients and quadrupole couplings", "method": {"name": "r²SCAN+rVV10", "program": "dft", "known_error": "In our tests on 74 crystals, none a known magnet or with a U, 83 quadrupole couplings lay typically 10% from the measured ones, but small ones can be far off, and in four salts with nearly degenerate d orbitals Fe's Mössbauer splittings were mostly 1.6 to 3 times too large."}, "notes": ["The gradients are for atoms at rest. Vzz is the tensor's principal value of largest size. A coupling is the size of eQVzz/h, for the isotope's tabulated quadrupole moment Q (Stone, IAEA, INDC(NDS)-0833, 2021, and for Bi arXiv:2503.19488). A site's number counts its element's sites in the structure's order. The gradients are calculated with harder PAW data than usual, which can change the gradients at elements other than Bi by about a tenth.", "Spin–orbit coupling is left out, which can move the gradients at and beside Bi. In our tests it moved some heavy elements' by next to nothing, and Bi's in Bi₂Se₃ by over half.", "The gradients are those of the magnetic state, whose order, uneven filling of the orbitals or slight distortion can give a site a gradient or an asymmetry that the structure's symmetry forbids. Where it makes a site's atoms differ, the largest is given. An NQR line leaves out the hyperfine field of that order, which would split it.", "The remaining notes are on the crystal's structure and ground state.", "r²SCAN+rVV10 can give a metal moments that are too large, or that the real one lacks, and can choose the wrong order."], "caution": "Some of these results are doubtful; see the notes after them.", "structure": {"cell": {"a": 4.651, "c": 18.721}, "sites": [["La", "4c", 0, 0.5, 0], ["La", "4e", 0, 0, 0.1814], ["Bi", "4e", 0, 0, 0.3634]], "relaxed_in": "r²SCAN+rVV10", "starting_structure": "a calculated one from the Materials Project"}, "values": {"sites": {"La1": {"Vzz_1e21_V_per_m2": -18.5, "asymmetry": 0.48, "isotope": "139La", "quadrupole_coupling_size_MHz": 92.1, "highest_NQR_line_MHz": 19.3}, "La2": {"Vzz_1e21_V_per_m2": -2.06, "asymmetry": 0.0, "isotope": "139La", "quadrupole_coupling_size_MHz": 10.3, "highest_NQR_line_MHz": 2.2}, "Bi": {"Vzz_1e21_V_per_m2": 4.34, "asymmetry": 0.0, "Vzz_axis": "along c (towards a neighbouring La)", "isotope": "209Bi", "quadrupole_coupling_size_MHz": 44.3, "highest_NQR_line_MHz": 7.38}}}, "ground_state": {"method": "r²SCAN+rVV10", "program": "dft", "energy_above_hull_meV_per_atom": 0, "magnetic_order": "ferromagnetic", "kind_of_order_is_decided_in_this_method": false}, "notes_on_the_results": {"notes": ["By Löwdin's projections, Bi's p orbital along the axis of Vzz holds 1.23 electrons, and the two across it 1.25 each on average. These counts move charge from anions to cations, so they compare only between sites with like neighbours, and to about 0.03 electron. So small an imbalance says little about the gradient.", "At La1 and La2, a coarser mesh of k-points may change the gradient by up to a quarter, or by 0.04 × 10²¹ V/m² where it is small.", "The remaining notes are on the crystal's structure and ground state.", "The magnetic order is undecided, since the lowest states are too close to rank with confidence."]}, "run_times": {"this_property": ["r²SCAN+rVV10 single point with electric field gradients, 2 runs (6 atoms, spin-polarised, 800 eV cutoff): 11 min (1,944 k-points) and 12 min (1,125 k-points) on 16 vCPUs.", "r²SCAN+rVV10 single point (6 atoms, 512 k-points, spin-polarised): 70 s on 16 vCPUs (AMD EPYC).", "Together these used 6.4 vCPU-hours."]}}